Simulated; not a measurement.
{"formula": "BaWTeO5F2", "space_group": "P2_1/c", "property": "electronic permittivity and Born charges", "method": {"name": "HSE06 perturbation theory, with the ions held, on the structure from r²SCAN", "program": "dft", "known_error": "In our tests of HSE06 on 19 crystals without moments, the electronic permittivity was typically 2% from the measured one, and at worst 35% too low."}, "notes": ["The indices and the reflectance, at normal incidence, hold well below the gap and above the vibrations, and the polarisability is by Clausius and Mossotti's relation. A single permittivity is a mean over directions, and the single index and the reflectance follow from the mean electronic permittivity. The principal indices are listed lowest first, and the birefringence is their spread.", "Tensors have x along a and y in the plane of a and b, and a Born tensor is that of the atom at its site's listed position, with a row for each direction of the field. An element's sites are numbered in the structure's order.", "The structure's stability wasn't tested in HSE06.", "The values leave out spin–orbit coupling.", "The remaining notes are on the crystal's structure and ground state.", "In a wide-gap oxide of Ti, V, Nb, Ta, Mo or W, the gap in r²SCAN is typically 0 to 15% below the measured edge of absorption, by our tests."], "structure": {"cell": {"a": 5.488, "b": 9.968, "c": 12.33, "beta": 115.14}, "sites": [["Ba", "4e", 0.0793, 0.044, 0.3378], ["W", "4e", 0.3875, 0.2349, 0.641], ["Te", "4e", 0.4287, 0.6114, 0.5714], ["O", "4e", 0.2657, 0.736, 0.7684], ["O", "4e", 0.2885, 0.0984, 0.15], ["O", "4e", 0.2925, 0.1617, 0.7588], ["O", "4e", 0.2897, 0.5147, 0.408], ["O", "4e", 0.4083, 0.2495, 0.9852], ["F", "4e", 0.0002, 0.6715, 0.9718], ["F", "4e", 0.4163, 0.0309, 0.5999]], "relaxed_in": "r²SCAN", "starting_structure": "a measured one from the Crystallography Open Database"}, "values": {"electronic_permittivity": 3.45, "refractive_index": 1.86, "principal_refractive_indices": [1.713, 1.889, 1.96], "birefringence": 0.246, "reflectance_below_the_gap": 0.09, "electronic_polarisability_Å3_per_formula_unit": 16.4, "electronic_permittivity_tensor": [[3.02, 0, -0.26], [0, 3.57, 0], [-0.26, 0, 3.76]], "born_charges_e": [{"site": "Ba", "mean": 2.87, "tensor": [[2.86, -0.03, 0.23], [0.11, 2.85, 0.16], [0.28, 0.17, 2.89]]}, {"site": "W", "mean": 5.84, "tensor": [[5.28, 0.31, -0.87], [0.74, 5.75, -1.86], [-1.43, -1.37, 6.49]]}, {"site": "Te", "mean": 4.46, "tensor": [[2.86, 0.37, -0.92], [0.8, 5.0, 1.0], [-0.9, 0.18, 5.51]]}, {"site": "O1", "mean": -1.53, "tensor": [[-2.12, 0.07, -0.72], [-0.07, -0.99, -0.23], [-0.73, -0.01, -1.48]]}, {"site": "O2", "mean": -1.95, "tensor": [[-1.26, -0.12, 0.34], [-0.39, -3.58, -0.31], [0.24, -0.95, -1.01]]}, {"site": "O3", "mean": -2.67, "tensor": [[-1.7, -0.82, 1.09], [-0.84, -1.98, 1.95], [0.78, 1.49, -4.33]]}, {"site": "O4", "mean": -1.87, "tensor": [[-1.27, 0.27, 0.1], [0.78, -2.0, -0.68], [0.51, -0.73, -2.33]]}, {"site": "O5", "mean": -2.28, "tensor": [[-1.84, 0.7, 1.2], [1.43, -1.95, -0.87], [1.6, -0.61, -3.06]]}, {"site": "F1", "mean": -1.46, "tensor": [[-1.63, 0.22, -0.47], [0.22, -1.14, -0.03], [-0.39, 0.12, -1.59]]}, {"site": "F2", "mean": -1.41, "tensor": [[-1.18, 0.28, 0.02], [0.3, -1.97, -0.11], [0.03, -0.16, -1.08]]}]}, "ground_state": {"method": "r²SCAN", "program": "dft", "energy_above_hull_meV_per_atom": 0, "magnetic_order": "none"}, "run_times": {"this_property": ["HSE06 single point (40 atoms, 4 k-points): 14 s on 16 vCPUs (AMD EPYC).", "HSE06 DFPT permittivity and Born charges with their ground state (40 atoms, 4 k-points, further k-points of its own for the field's response): 2.3 min on 16 vCPUs (AMD EPYC).", "Together these used 41 vCPU-minutes."]}}